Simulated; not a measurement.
{"material": "amorphous Ge₂₂Te₆₂Se₁₆", "family": "selector and phase-change alloys", "design": {"base": "Te", "second": "Se", "second_percent": 16, "third": "Ge", "third_percent": 22, "fourth": null, "fourth_percent": 0}, "nominal_atomic_percent": {"Ge": 22.0, "Se": 16.0, "Te": 62.0}, "method": "One cell of this glass, which learned potentials quenched from the melt and DFT then relaxed. One cell's values scatter about the glass's. The melts were cooled under a load, which was chosen to bring six trial glasses near their measured densities. So fast a quench leaves more disorder than a real glass has, and the composition may really crystallise or unmix. VASP then calculated the cells in r²SCAN+rVV10 at one k-point, without spin. A cell counts as relaxed if no force is over 0.15 eV/Å. A learned potential proposes how the ions follow a strain or a field, and directions in which it slides are pinned. That can leave one cell's modulus a fifth too high. The moduli are Voigt's averages, an upper bound. Neighbours are counted within 0.4 Å of the sum of their covalent radii but not across four-membered rings, and their means are over the atoms. The mean bond length averages each kind of bond's median. The formation energy is from the elements' crystals and molecules, whose runs had their own cutoff and k-meshes, with no correction. The electrons' responses are plain r²SCAN's. The spectrum is of independent electrons on a finer mesh, with the empty bands raised by HSE06's shift. Tauc's line is fitted where α is 100,000 to 400,000 per cm. The index is at 1550 nm, from that spectrum alone. The index leaves out the defects' absorption, below the Tauc gap or under 0.25 eV in r²SCAN. A nearly gapless cell's index can be a fifth from the others'.", "check_against_measurements": {"summary": "Against measurements on chalcogenide films and glasses, this method's mean error, and its root-mean-square error in a change, were: density 3% low and 4% (32 cases, and 1 with no value); Young's modulus 14% low and 20% (32 cases); index 7% high and 11% (18 cases); dielectric constant κ 4% high and 24% (8 cases, and 2 with no value); Tauc gap 22% low and 29% (27 cases). Over amorphous materials of all sorts, they were 1% high and 2% for 50 bond lengths, and 1% high and 13% for 53 coordination numbers. Between like materials the Tauc gap did no better than predicting no change. There were too few cases to judge dielectric constant κ. No formation energy or thermal conductivity was compared.", "properties": {"density": {"bar": "met", "least_change_taken_as_resolved": "10%"}, "Young's modulus": {"bar": "missed, with an error in a change of 20%, against a bar of 13% and 44% for predicting no change", "least_change_taken_as_resolved": "22%"}, "refractive index": {"bar": "missed, with an error in a change of 11%, against a bar of 3.5% and 22% for predicting no change", "least_change_taken_as_resolved": "13%"}, "mean bond length": {"bar": "missed, with an error in a change of 2.7% among films, against a bar of 2% and 22% for predicting no change", "least_change_taken_as_resolved": "4%"}, "mean coordination number": {"bar": "missed, with an error in a change of 13% (15% among films), against a bar of 10% and 69% for predicting no change", "least_change_taken_as_resolved": "17%"}}, "failed": {"Tauc gap, between like materials": "an error in a change of 29%, against a bar of 9% and 24% for predicting no change"}}, "atoms_in_the_cell": {"Ge": 22, "Se": 16, "Te": 62}, "density_g_per_cm3": 5.254, "youngs_modulus_gpa": 22.773, "mean_coordination": 2.56, "mean_bond_length_angstrom": 2.636, "formation_energy_ev_per_atom": 0.012, "refractive_index": 4.262, "tauc_gap_ev": 0.503, "bulk_modulus_gpa": 16.53, "shear_modulus_gpa": 8.963, "hse06_gap_between_levels_at_gamma_ev": 0.414, "failures": ["It gave no response to a field. Its gap in r²SCAN is under 0.25 eV, which is too narrow for a finite field."], "structure_from_the_learned_potential": {"cubic_cell_side_angstrom": 14.942, "positions_angstrom": {"Ge": [[13.863, 14.302, 7.957], [13.117, 11.648, 0.387], [14.57, 10.676, 2.101], [14.372, 1.141, 12.717], [2.251, 6.247, 8.415], [11.271, 10.578, 6.858], [8.915, 3.825, 8.913], [2.604, 11.196, 4.383], [11.325, 9.92, 0.218], [4.243, 11.551, 13.101], [4.383, 5.616, 11.854], [2.949, 7.023, 0.674], [2.832, 10.124, 8.36], [11.222, 7.27, 8.819], [7.462, 12.996, 12.561], [1.883, 7.975, 5.031], [1.091, 3.923, 14.01], [7.504, 6.802, 10.034], [6.331, 5.884, 0.307], [8.606, 12.819, 0.872], [9.801, 1.514, 2.272], [1.553, 10.614, 14.117]], "Se": [[5.133, 7.938, 0.217], [3.928, 13.341, 11.563], [2.928, 9.705, 12.411], [12.027, 7.907, 1.411], [9.527, 13.347, 13.672], [12.254, 0.227, 12.096], [8.449, 4.862, 10.993], [3.285, 9.097, 3.438], [5.739, 7.586, 11.478], [12.516, 8.545, 7.21], [14.902, 6.804, 4.244], [1.976, 8.267, 9.659], [14.107, 3.536, 12.656], [3.208, 11.976, 0.256], [6.528, 10.869, 13.248], [1.108, 12.334, 2.866]], "Te": [[6.09, 13.419, 1.064], [2.93, 4.73, 2.241], [12.65, 12.143, 5.203], [9.773, 13.91, 2.968], [10.216, 4.637, 14.503], [9.465, 1.39, 9.594], [14.292, 1.675, 9.1], [6.771, 13.296, 4.128], [2.076, 6.277, 13.083], [7.533, 0.747, 7.267], [2.23, 12.386, 9.528], [3.661, 6.574, 6.256], [0.64, 14.27, 5.954], [6.142, 10.461, 10.097], [13.905, 12.087, 9.335], [6.849, 3.809, 7.345], [9.024, 10.283, 1.376], [12.847, 6.451, 10.672], [7.738, 12.804, 9.999], [11.502, 14.658, 6.903], [5.945, 2.072, 1.643], [11.092, 11.93, 9.085], [12.672, 2.115, 5.938], [5.293, 10.005, 7.496], [0.475, 4.458, 5.345], [1.767, 1.755, 6.918], [9.077, 6.826, 4.978], [2.667, 1.886, 14.131], [6.898, 7.686, 3.542], [12.513, 6.242, 14.473], [10.877, 4.973, 7.599], [10.98, 2.442, 11.853], [10.868, 9.546, 12.651], [14.428, 11.826, 13.081], [1.037, 10.166, 6.378], [10.407, 4.971, 3.457], [0.265, 4.769, 1.398], [8.134, 12.656, 6.543], [12.571, 14.101, 0.815], [3.466, 4.327, 9.786], [4.113, 1.8, 5.341], [13.589, 0.886, 3.649], [3.038, 1.841, 2.786], [5.614, 1.798, 10.848], [14.763, 5.332, 7.879], [1.212, 0.692, 10.877], [0.293, 0.34, 0.092], [8.988, 2.739, 4.403], [5.433, 4.009, 13.623], [5.754, 14.91, 13.261], [12.191, 2.454, 1.761], [13.182, 9.61, 3.974], [8.602, 6.888, 14.479], [0.656, 8.686, 0.672], [4.048, 13.317, 4.998], [6.327, 4.794, 2.687], [6.708, 6.593, 7.6], [9.019, 10.134, 5.659], [13.403, 8.995, 11.69], [5.119, 0.392, 8.605], [8.389, 1.996, 0.168], [9.22, 8.748, 9.643]]}}, "structure_relaxed_by_dft": {"cubic_cell_side_angstrom": 15.044, "positions_angstrom": {"Ge": [[13.901, 14.293, 7.951], [13.257, 11.719, 0.318], [14.699, 10.732, 2.055], [14.378, 1.378, 12.941], [2.2, 6.34, 8.556], [11.325, 10.544, 6.791], [8.842, 3.904, 8.899], [2.612, 11.179, 4.391], [11.482, 9.953, 0.219], [4.433, 11.629, 13.359], [4.474, 5.71, 11.99], [3.091, 7.168, 0.874], [2.687, 10.242, 8.415], [11.214, 7.376, 8.862], [7.618, 13.086, 12.666], [1.823, 7.938, 5.049], [1.253, 4.074, 14.188], [7.475, 6.909, 10.078], [6.404, 5.884, 0.226], [8.656, 12.882, 0.904], [9.863, 1.446, 2.163], [1.685, 10.688, 14.249]], "Se": [[5.309, 8.027, 0.239], [4.09, 13.572, 12.019], [3.085, 9.878, 12.501], [12.119, 7.881, 1.37], [9.658, 13.464, 13.83], [12.039, 0.86, 12.763], [8.416, 4.952, 11.001], [3.284, 9.056, 3.461], [5.805, 7.705, 11.617], [12.589, 8.549, 7.249], [14.952, 6.742, 4.295], [1.798, 8.389, 9.716], [14.434, 3.779, 12.72], [3.385, 11.905, 0.434], [6.727, 10.982, 13.435], [1.123, 12.377, 2.909]], "Te": [[6.157, 13.637, 1.111], [3.055, 4.805, 2.325], [12.655, 12.103, 5.11], [9.809, 14.012, 2.978], [10.38, 4.551, 14.559], [9.338, 1.471, 9.7], [14.34, 1.597, 9.091], [6.783, 13.269, 4.274], [2.246, 6.439, 13.311], [7.553, 0.696, 7.472], [2.03, 12.426, 9.607], [3.625, 6.689, 6.393], [0.561, 14.413, 5.877], [6.161, 10.579, 10.204], [14.015, 12.077, 9.341], [6.773, 3.771, 7.365], [9.14, 10.33, 1.34], [12.864, 6.542, 10.693], [7.724, 12.987, 10.116], [11.503, 14.644, 6.982], [6.015, 2.126, 1.579], [11.109, 11.953, 8.956], [12.575, 2.061, 6.046], [5.22, 10.023, 7.699], [0.566, 4.424, 5.415], [1.741, 1.705, 6.968], [9.168, 6.722, 4.96], [2.675, 1.913, 14.312], [7.415, 7.735, 3.094], [12.614, 6.306, 14.471], [10.849, 5.048, 7.656], [11.295, 2.968, 11.516], [10.994, 9.596, 12.752], [14.691, 11.9, 13.171], [0.985, 10.157, 6.328], [10.579, 4.889, 3.376], [0.358, 4.892, 1.456], [8.225, 12.54, 6.588], [12.601, 14.15, 0.65], [3.4, 4.449, 9.981], [4.086, 1.748, 5.386], [13.712, 0.98, 3.782], [3.145, 1.899, 2.786], [5.56, 1.819, 10.961], [14.893, 5.306, 7.915], [0.962, 0.574, 11.058], [0.275, 0.447, 0.12], [9.039, 2.737, 4.257], [5.415, 3.982, 13.731], [5.817, 15.008, 13.403], [12.259, 2.424, 1.739], [13.301, 9.608, 3.902], [8.73, 6.749, 14.381], [0.65, 8.732, 0.59], [4.072, 13.254, 5.099], [6.472, 4.887, 2.623], [6.732, 6.579, 7.642], [9.041, 10.015, 5.659], [13.502, 9.06, 11.693], [5.035, 0.388, 8.746], [8.426, 1.932, 0.015], [9.175, 8.874, 9.678]]}}, "run_times": ["melt and quench on a learned NEP in LAMMPS, and an anneal on PET-MAD-S 1.6, 6 runs (100 atoms): 943 to 1,347 s each on 4 vCPUs (AMD EPYC).", "r²SCAN+rVV10 relaxation in VASP, 6 runs (100 atoms): 855 to 2,391 s each on 16 vCPUs (AMD EPYC).", "r²SCAN response to a field in VASP, with no result, 2 runs: 107 to 4,224 s each on 16 vCPUs (AMD EPYC, Intel Xeon).", "r²SCAN+rVV10 elastic constants in VASP, 6 runs (100 atoms): 962 to 1,403 s each on 16 vCPUs (AMD EPYC, Intel Xeon).", "HSE06 levels in VASP, 4 runs (100 atoms): 222 to 270 s each on 16 vCPUs (AMD EPYC).", "r²SCAN optical spectrum in VASP, 4 runs (100 atoms): 768 to 1,183 s each on 16 vCPUs (AMD EPYC).", "r²SCAN response to a field in VASP, 2 runs (100 atoms): 3,089 to 5,108 s each on 16 vCPUs (AMD EPYC).", "r²SCAN+rVV10 force constants in VASP, 2 runs (100 atoms): 658 to 868 s each on 16 vCPUs (AMD EPYC)."]}